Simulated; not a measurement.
{"material": "amorphous SiO₂/largely crystalline HfO₂ with an oxide layer of 75% Al and 25% Sr", "family": "dipole layers between amorphous silica and largely crystalline hafnia", "design": {"dopant": "Al", "codopant": "Sr", "share": 25}, "added_cations_1e14_per_cm2": {"Al": 5.44, "Sr": 1.81}, "method": "Learned potentials made this structure. NEP89 quenched the two films, and PET-MAD relaxed them, and then, with every mass set to 25 u, melted the middle of the stack at 5000 K, held it at 3200 K for 4.5 ps, cooled it to 1400 K in 9 ps and then to 100 K, and relaxed it. r²SCAN at 500 eV (PAW, Γ point, dipole correction) then relaxed it for up to 12 steps, towards 0.12 eV/Å. Atoms tagged 0 stayed where the potentials put them, and those tagged 2 moved as one body. The undoped stacks' and crystalline oxides' values were calculated beforehand in the DFT code, with the same PAW files. A threshold shift is the vacuum step of a blank, which is the same stack with a layer of HfO₂, less this stack's.", "check_against_measurements": "This method missed its check: for six elements, differences between mean shifts were 0.32 V off, where 0.25 was allowed and predicting no change gives 0.44. That supports a large change's direction, and not its size. The other quantities are unchecked. Measured with Al alone, in other stacks: +40 mV for each 10¹⁴/cm² (Suarez-Segovia et al., IEEE Electron Device Letters), and +0.12 V for 0.56 nm of its oxide (Zheng et al., IEEE Transactions on Electron Devices, 2022). Measured with Sr alone, in other stacks: the most negative of five caps of unknown dose (Kirsch et al., Applied Physics Letters, 2008), whose shifts were 0.25 to 0.6 V in size (Sivasubramani et al., VLSI Symposium 2007).", "limits": "There is no silicon channel, gate metal or fixed charge, and the layer was put at the interface by hand. The potentials have no explicit long-range electrostatics. PET-MAD's energies favour large dipoles more than r²SCAN's do, so it probably exaggerates differences between layers. The slab's free faces can set its gap. The melt's height is fixed by an assumed volume for each oxide, which the added thickness mostly repeats.", "note": "This is one small glass. Its step scatters from glass to glass by 0.6 to 1.2 V, depending on the layer, so only the mean of many is a prediction. A state's shares are as the DFT code divides it among the atoms, and another division would give other shares.", "zero_of_the_shifts": "The blank only adds HfO₂ to HfO₂, which should shift nothing, yet its vacuum step lies 0.26 ± 0.05 V from that of the stack with no layer, for an unknown cause. So the zero of these shifts is unsure by about that much, and those from the blank were mostly more negative than the measured ones. This layer's mean shift is negative from the blank and positive from the stack with no layer, so the calculation doesn't show which way it moves a threshold.", "threshold_shift_of_all_cells_V": {"mean": -0.218, "standard_error": 0.081, "cells": 128, "mean_from_the_stack_with_no_layer": 0.046}, "r2SCAN": {"vacuum_step_hafnia_less_silica_eV": -1.928, "slab_gap_eV": 4.497, "highest_filled_state_shares": {"O": 0.96, "Si": 0.03, "Hf": 0.0, "Al": 0.02, "Sr": 0.0}, "lowest_empty_state_shares": {"O": 0.4, "Si": 0.0, "Hf": 0.6, "Al": 0.0, "Sr": 0.0}, "threshold_shift_V": 0.103, "largest_force_left_eV_per_angstrom": 0.101, "dopants": {"Al": {"effective_coordination_number": 3.77, "oxygen_bond_angstrom": 1.748, "share_of_its_oxygens_on_Si": 0.67, "share_of_its_oxygens_on_Hf": 0.43}, "Sr": {"effective_coordination_number": 5.04, "oxygen_bond_angstrom": 2.528, "share_of_its_oxygens_on_Si": 0.5, "share_of_its_oxygens_on_Hf": 0.7}}, "Si_O_Si_bridges": 40, "oxygens_on_one_Si": 16, "O_O_bonds": 0}, "structure_from_the_learned_potentials": {"cell_angstrom": [10.5, 10.5, 29.0], "elements": "O Si O O O O O O Si Si O O O Si O O O Si O O Si O O O Si Si O Si Si Si Si O O O O O O Si Si O Si O Si O O O O O Si Si O O O Si O O O Si O O Si O Si O O Si Si O O O O O Hf O O O Hf O O O O O O O O O Hf O Hf O O O O O O O Hf O O O O O Hf O Hf O O O Hf O Hf Hf Hf O O O Hf O Hf Hf O O O Hf Hf O Hf O Hf O O Hf O O O Hf O Hf Hf Hf O Hf O O O O O O Al Sr O O O O Al O O O Al Sr Al Al Al", "tags": "1100001100011111010100011011000110001000100101011100010010010101011010002121112222112222121221221112211112122222121211112112212221221111121221111111111111111111111", "positions_angstrom": [[10.014, 8.208, 10.239], [0.781, 1.201, 9.569], [7.84, 9.416, 5.896], [8.157, 5.403, 7.685], [1.144, 0.239, 6.142], [3.814, 4.537, 5.883], [5.321, 9.261, 10.596], [6.588, 0.998, 10.021], [5.002, 1.686, 6.418], [2.759, 5.348, 6.846], [5.724, 2.92, 5.672], [4.727, 2.88, 13.125], [6.117, 3.928, 15.141], [5.461, 2.586, 14.606], [3.665, 4.898, 11.809], [7.658, 6.902, 11.206], [7.448, 3.324, 9.194], [8.619, 8.194, 11.052], [1.737, 1.59, 8.265], [3.512, 9.931, 12.508], [8.158, 5.497, 6.058], [0.932, 2.723, 5.944], [3.029, 6.828, 6.264], [9.367, 4.928, 10.023], [9.221, 8.679, 14.082], [9.995, 9.21, 8.948], [7.841, 9.333, 10.214], [2.395, 5.511, 12.634], [6.322, 9.556, 6.462], [4.019, 7.942, 6.88], [8.679, 4.283, 8.735], [5.458, 5.907, 10.148], [9.1, 8.617, 12.513], [1.177, 5.092, 6.744], [6.14, 9.698, 8.08], [0.122, 8.522, 5.9], [1.101, 5.166, 11.762], [4.744, 5.787, 8.742], [5.435, 4.437, 6.127], [9.903, 0.354, 8.998], [6.181, 6.342, 11.545], [5.652, 0.36, 5.802], [0.051, 3.935, 6.522], [2.359, 6.987, 13.258], [9.838, 3.474, 7.917], [6.248, 4.85, 12.247], [8.956, 8.503, 7.936], [1.592, 0.341, 10.723], [2.09, 0.19, 12.299], [6.139, 2.379, 9.35], [4.578, 7.365, 8.316], [5.369, 8.294, 6.048], [9.338, 4.465, 5.568], [6.979, 10.328, 14.727], [8.583, 6.984, 5.657], [2.973, 9.179, 6.789], [0.392, 2.559, 10.344], [1.333, 9.26, 6.746], [5.412, 1.902, 7.963], [5.133, 3.116, 10.441], [9.041, 8.372, 6.314], [6.822, 9.636, 16.175], [1.845, 1.586, 6.645], [8.28, 7.568, 14.777], [5.596, 4.886, 7.689], [4.967, 3.923, 11.839], [6.424, 9.921, 9.674], [3.397, 1.702, 6.235], [1.093, 9.773, 13.2], [3.217, 5.222, 8.428], [0.969, 8.95, 8.303], [6.674, 5.241, 5.428], [6.395, 7.71, 23.146], [9.034, 9.175, 19.817], [10.351, 5.972, 23.519], [9.57, 4.994, 17.688], [8.083, 9.403, 17.95], [10.112, 4.921, 14.796], [2.293, 9.468, 23.566], [5.098, 9.459, 23.515], [2.611, 4.212, 21.742], [10.392, 4.223, 21.556], [6.926, 4.128, 18.036], [3.857, 2.461, 19.789], [2.293, 5.962, 23.56], [7.867, 0.713, 21.755], [6.393, 0.711, 23.142], [7.539, 9.464, 23.572], [0.006, 4.351, 19.341], [10.398, 0.714, 21.559], [6.383, 2.419, 19.671], [10.343, 2.475, 23.51], [2.617, 0.713, 21.751], [4.094, 0.672, 17.734], [5.148, 7.704, 21.557], [7.87, 7.717, 21.761], [2.786, 9.537, 17.338], [6.852, 0.242, 18.75], [8.36, 2.679, 16.483], [5.141, 4.209, 21.549], [2.287, 2.467, 23.561], [4.038, 4.22, 17.71], [5.081, 0.803, 19.495], [6.328, 5.863, 19.762], [2.841, 2.338, 17.36], [10.4, 7.729, 21.566], [1.193, 6.078, 19.357], [7.864, 4.219, 21.749], [3.731, 5.962, 22.032], [7.534, 2.464, 23.561], [8.982, 5.967, 22.045], [1.144, 4.216, 23.139], [2.692, 5.746, 18.059], [5.146, 0.706, 21.554], [6.687, 7.814, 18.243], [5.096, 5.955, 23.511], [5.064, 7.536, 19.429], [4.257, 9.403, 19.826], [0.011, 7.822, 19.456], [9.635, 6.433, 15.935], [5.092, 2.462, 23.508], [2.432, 4.482, 13.95], [5.342, 7.321, 12.518], [1.149, 7.717, 23.149], [1.144, 0.716, 23.144], [3.855, 5.874, 19.864], [3.733, 9.463, 22.038], [7.539, 5.96, 23.57], [8.977, 2.468, 22.036], [1.584, 3.604, 18.368], [10.349, 9.475, 23.53], [3.728, 2.463, 22.031], [9.156, 0.502, 17.609], [9.254, 2.751, 19.725], [1.434, 8.765, 18.533], [7.822, 6.04, 18.433], [7.644, 5.842, 16.317], [6.389, 4.212, 23.137], [8.005, 2.031, 18.383], [8.986, 9.468, 22.05], [2.618, 7.715, 21.754], [5.283, 4.1, 19.412], [1.696, 0.718, 17.048], [9.184, 6.046, 19.951], [3.852, 7.449, 17.758], [1.679, 2.953, 15.662], [6.536, 1.388, 14.596], [2.776, 8.874, 15.508], [2.803, 2.704, 14.162], [5.886, 7.412, 15.224], [0.101, 8.127, 14.833], [4.054, 2.242, 15.387], [8.654, 10.199, 14.473], [1.476, 5.924, 16.423], [1.235, 4.622, 15.281], [9.313, 7.64, 17.698], [6.129, 9.498, 13.64], [2.086, 1.667, 13.018], [5.009, 9.089, 12.28], [10.251, 1.315, 15.638], [7.388, 4.095, 16.298], [0.227, 4.193, 10.71], [1.78, 8.434, 14.121]]}, "structure_after_r2SCAN": {"cell_angstrom": [10.5, 10.5, 29.0], "elements": "O Si O O O O O O Si Si O O O Si O O O Si O O Si O O O Si Si O Si Si Si Si O O O O O O Si Si O Si O Si O O O O O Si Si O O O Si O O O Si O O Si O Si O O Si Si O O O O O Hf O O O Hf O O O O O O O O O Hf O Hf O O O O O O O Hf O O O O O Hf O Hf O O O Hf O Hf Hf Hf O O O Hf O Hf Hf O O O Hf Hf O Hf O Hf O O Hf O O O Hf O Hf Hf Hf O Hf O O O O O O Al Sr O O O O Al O O O Al Sr Al Al Al", "tags": "1100001100011111010100011011000110001000100101011100010010010101011010002121112222112222121221221112211112122222121211112112212221221111121221111111111111111111111", "positions_angstrom": [[9.966, 8.185, 10.224], [0.78, 1.173, 9.559], [7.84, 9.416, 5.896], [8.157, 5.403, 7.685], [1.144, 0.239, 6.142], [3.814, 4.537, 5.883], [5.214, 9.297, 10.545], [6.616, 0.985, 10.012], [5.002, 1.686, 6.418], [2.759, 5.348, 6.846], [5.724, 2.92, 5.672], [4.629, 2.672, 13.03], [5.887, 3.708, 15.06], [5.234, 2.36, 14.545], [3.621, 4.789, 11.886], [7.629, 6.793, 11.178], [7.448, 3.324, 9.194], [8.551, 8.119, 11.002], [1.737, 1.59, 8.265], [3.347, 9.714, 12.462], [8.158, 5.497, 6.058], [0.932, 2.723, 5.944], [3.029, 6.828, 6.264], [9.362, 4.916, 10.028], [8.982, 8.465, 14.034], [9.995, 9.21, 8.948], [7.753, 9.252, 10.198], [2.323, 5.377, 12.673], [6.322, 9.556, 6.462], [4.019, 7.942, 6.88], [8.679, 4.283, 8.735], [5.431, 5.815, 10.147], [8.97, 8.564, 12.469], [1.177, 5.092, 6.744], [6.14, 9.698, 8.08], [0.122, 8.522, 5.9], [1.062, 5.139, 11.731], [4.744, 5.787, 8.742], [5.435, 4.437, 6.127], [9.903, 0.354, 8.998], [6.161, 6.218, 11.529], [5.652, 0.36, 5.802], [0.051, 3.935, 6.522], [2.306, 6.822, 13.372], [9.838, 3.474, 7.917], [6.197, 4.736, 12.254], [8.956, 8.503, 7.936], [1.512, 0.219, 10.683], [1.948, -0.002, 12.264], [6.146, 2.364, 9.342], [4.578, 7.365, 8.316], [5.369, 8.294, 6.048], [9.338, 4.465, 5.568], [6.73, 10.095, 14.697], [8.583, 6.984, 5.657], [2.973, 9.179, 6.789], [0.412, 2.524, 10.354], [1.333, 9.26, 6.746], [5.412, 1.902, 7.963], [5.105, 3.07, 10.414], [9.041, 8.372, 6.314], [6.5, 9.322, 16.091], [1.845, 1.586, 6.645], [8.026, 7.304, 14.605], [5.596, 4.886, 7.689], [4.913, 3.799, 11.846], [6.375, 9.916, 9.67], [3.397, 1.702, 6.235], [0.935, 9.585, 13.156], [3.217, 5.222, 8.428], [0.969, 8.95, 8.303], [6.674, 5.241, 5.428], [5.917, 7.403, 23.01], [8.592, 8.866, 19.723], [9.873, 5.665, 23.383], [9.185, 4.713, 17.562], [7.707, 9.116, 17.852], [9.798, 4.645, 14.683], [1.815, 9.161, 23.43], [4.62, 9.152, 23.38], [2.133, 3.906, 21.606], [9.914, 3.916, 21.42], [6.564, 3.863, 17.909], [3.429, 2.163, 19.595], [1.815, 5.655, 23.424], [7.389, 0.406, 21.619], [5.915, 0.404, 23.006], [7.061, 9.157, 23.436], [-0.406, 4.075, 19.227], [9.92, 0.408, 21.423], [5.979, 2.146, 19.546], [9.865, 2.168, 23.374], [2.139, 0.406, 21.615], [3.816, 0.431, 17.581], [4.67, 7.398, 21.422], [7.392, 7.411, 21.626], [2.456, 9.31, 17.388], [6.48, -0.049, 18.652], [8.084, 2.412, 16.411], [4.663, 3.902, 21.414], [1.809, 2.16, 23.425], [3.678, 3.992, 17.59], [4.718, 0.516, 19.366], [5.91, 5.581, 19.631], [2.539, 2.094, 17.353], [9.922, 7.422, 21.43], [0.764, 5.81, 19.269], [7.386, 3.912, 21.613], [3.253, 5.655, 21.897], [7.056, 2.157, 23.425], [8.504, 5.661, 21.91], [0.666, 3.909, 23.003], [2.269, 5.456, 17.98], [4.668, 0.399, 21.419], [6.284, 7.543, 18.143], [4.618, 5.648, 23.375], [4.645, 7.241, 19.294], [3.798, 9.124, 19.631], [-0.393, 7.545, 19.351], [9.34, 6.174, 15.818], [4.614, 2.156, 23.372], [2.205, 4.274, 13.927], [5.244, 7.196, 12.421], [0.671, 7.411, 23.013], [0.666, 0.41, 23.008], [3.431, 5.574, 19.756], [3.255, 9.156, 21.902], [7.061, 5.654, 23.434], [8.499, 2.161, 21.9], [1.222, 3.406, 18.286], [9.871, 9.169, 23.394], [3.25, 2.156, 21.896], [8.788, 0.208, 17.528], [8.854, 2.455, 19.599], [1.034, 8.529, 18.515], [7.421, 5.781, 18.304], [7.334, 5.614, 16.19], [5.911, 3.905, 23.002], [7.625, 1.736, 18.262], [8.508, 9.161, 21.914], [2.14, 7.408, 21.618], [4.899, 3.832, 19.278], [1.35, 0.511, 17.146], [8.745, 5.736, 19.827], [3.427, 7.154, 17.673], [1.397, 2.712, 15.603], [6.293, 1.152, 14.628], [2.458, 8.743, 15.543], [2.55, 2.5, 14.154], [5.609, 7.137, 15.032], [-0.144, 7.903, 14.776], [3.818, 2.047, 15.314], [8.405, 9.956, 14.506], [1.085, 5.682, 16.325], [0.919, 4.363, 15.188], [8.952, 7.363, 17.59], [5.94, 9.324, 13.549], [1.933, 1.47, 12.972], [4.865, 8.954, 12.182], [9.99, 1.053, 15.627], [7.158, 3.853, 16.207], [0.21, 4.152, 10.685], [1.559, 8.258, 14.127]]}, "run_times": ["melt and quench of 2 cells with the learned potential PET-MAD, 64 runs (163 atoms): 3,071 to 5,896 s each on 4 vCPUs (AMD EPYC, Intel Xeon).", "r²SCAN relaxation, 128 runs (163 atoms): 116 to 960 s each on 16 vCPUs (AMD EPYC, Intel Xeon).", "HSE06 single point, 4 runs (163 atoms): 497 to 855 s each on 16 vCPUs (AMD EPYC, Intel Xeon)."]}